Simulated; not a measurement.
{"formula": "PdSeO3", "space_group": "P2_1/m", "property": "point defect", "of": {"defect": "interstitial Li"}, "method": {"name": "DD-RSH-CAM supercell at one k-point, with the atoms held where r²SCAN+rVV10 left them after a search in PBEsol, and corrected for its size", "program": "VASP 6.6.1, with our DFT code for the band gap and the permittivities, and pydefect 0.10.1 for the correction", "known_error": "This sort of defect wasn't checked systematically, but donors' levels deeper than 0.1 eV were 0.4 eV from measured ones on average, and anion vacancies' 0.2 eV."}, "notes": ["Charges from +1 to −1 were calculated, in a supercell of 60 atoms whose images lie 9.9 Å apart. There, at one mean-value k-point, away from Γ, VASP relaxed four defect structures with PBEsol, and then, with r²SCAN+rVV10, the best at each charge that the defect held. A relaxation stops, often at its first step in the second functional, once it is predicted to gain under 4 meV more in the first or 8 meV in the second, and that gain is counted. One that runs out of steps may have up to 50 meV left. The size correction (after Kumagai and Oba) uses a static permittivity of 5.1 to 7.5 by axis.", "VASP then ran DD-RSH-CAM on three of the defect's structures and on the perfect cell, with the atoms held. Those are the states that were stable in r²SCAN or might become so, and the hybrid hasn't tested any other charge. The valence-band top is the perfect cell's highest level, moved by r²SCAN's step from its k-point to the true top, and the gap of 4.5 eV is DD-RSH-CAM's by our DFT code. DD-RSH-CAM's share of exact exchange falls from 100% at short range to 21% at long range, which is the inverse of the crystal's electronic permittivity, and is half way between at 0.4 Å. Where a band edge is made of d levels whose shell isn't full, DD-RSH-CAM's gap can be far too wide: by 1 to 3 eV in the monoxides from MnO to NiO (Liu et al., 2020, J. Phys.: Condens. Matter 32, 015502). In our tests it is 0.7 eV too wide in TiO₂, whose shell is empty, and in LiCoO₂, whose cobalt has no moment, it is 6.5 eV where HSE06 gives 4.2.", "Only its likeliest places were calculated, so a lower one may have been missed. Only the nearest neighbours are listed, so longer bonds may be left out.", "The remaining notes are on the crystal's structure and ground state.", "In our tests on compounds of Rh, Ir, Pd, Pt or Au with oxygen or a halogen, the gap in r²SCAN+rVV10 was typically 30 to 50% narrower than HSE06's, which may itself be too wide."], "caution": "Some of these results are doubtful; see the notes after them.", "values": {"host_band_gap_eV": 4.49, "stable_charges": [1, 0], "transition_levels": [{"charges": "+1/0", "above_valence_band_eV": 3.5, "below_conduction_band_eV": 0.99}]}, "structure": {"cell": {"a": 3.87, "b": 6.385, "c": 6.112, "beta": 96.4}, "sites": [["Pd", "2a", 0, 0, 0], ["Se", "2e", 0.4376, 0.25, 0.6696], ["O", "2e", 0.2926, 0.25, 0.9411], ["O", "4f", 0.2966, 0.5395, 0.2901]], "relaxed_in": "r²SCAN+rVV10", "starting_structure": "a measured one from the Crystallography Open Database"}, "ground_state": {"method": "r²SCAN+rVV10", "program": "our DFT code", "energy_above_hull_meV_per_atom": 5, "magnetic_order": "none"}, "notes_on_the_results": {"notes": ["As the Fermi level rises through the gap, the defect's charge goes from +1 to 0. (+1/0) lies 3.50 eV above the valence-band top and 0.99 eV below the conduction-band bottom. No negative state was found to be stable in the gap.", "Counting from the valence-band top, the study from r²SCAN+rVV10's energies, in HSE06's gap of 2.8 eV, has (+1/0) at 1.97 eV. That puts (+1/0) 0.88 eV below HSE06's conduction-band bottom.", "At a charge of +1, it has 3 O at 1.94 to 1.99 Å. At a charge of 0, with one unpaired electron and 75% of the atoms' spin on one Pd, it has 3 O at 1.94 to 2.00 Å.", "At a charge of 0, DD-RSH-CAM leaves a force of 2.5 eV/Å, net of any in the perfect cell, on an atom, so that state might gain up to some tenths of an eV by relaxing."]}, "run_times": {"this_property": ["Our DFT code, r²SCAN DFPT permittivity and Born charges with their ground state (10 atoms, 108 k-points, further k-points of its own for the field's response): 18 s on 16 vCPUs (AMD EPYC).", "Our DFT code, RPA@r²SCAN dielectric matrix at one q-point with its ground state (10 atoms, 4 k-points, 626 empty bands, 150 eV screening cutoff): 10 s on 16 vCPUs (AMD EPYC).", "Our DFT code, DD-RSH-CAM single point (10 atoms, 112 k-points): 81 s on 16 vCPUs (AMD EPYC).", "Our DFT code, DD-RSH-CAM's screened stand-in single point with band energies (10 atoms, 112 k-points, bands at 3 k-points): 1.8 min on 16 vCPUs (AMD EPYC).", "Our DFT code, r²SCAN single point, 2 runs (10 atoms): 4 s (60 k-points) and 9 s (240 k-points) on 4 vCPUs (Intel Xeon 6975P-C).", "Our DFT code, r²SCAN single point with band energies, 4 runs (10 atoms): from 6 s (60 k-points, bands at 29 k-points) to 31 s (60 k-points, bands at 144 k-points) on 4 vCPUs (Intel Xeon), summing to 61 s.", "Our DFT code, HSE06 single point with band energies (10 atoms, 112 k-points, bands at 3 k-points): 76 s on 16 vCPUs (AMD EPYC).", "Our DFT code, r²SCAN DFPT Γ-point phonons, permittivity and Born charges with their ground state (10 atoms, 108 k-points, further k-points of its own for the field's response): 64 s on 4 vCPUs (AMD EPYC 9R45).", "pydefect, finite-size charge corrections, 7 runs: 2 to 3 s each on 4 vCPUs, summing to 17 s.", "Its runs, timed or not, include those on the perfect crystal, and the semilocal search for the defect's structures."]}}